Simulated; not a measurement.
{"series": "abstraction by a radical, as the reaction changes (crystal: diamond; face: (110); cover of the other sites: H; at a surface C atom)", "what_changes": "the reaction", "about": "These values are gathered from the members' own records, and the series may have further members that aren't given here. A pair of members is compared in the methods that have both. The methods disagree on it if two put it in opposite orders, each by more than any stated margin, and it's otherwise too close to tell if one is within that margin. Signs are counted likewise. A percentage is null where the mean size is within the margin. Agreement between methods doesn't show that they're right.", "quantities": [{"quantity": "the barrier from the lowest earlier minimum on the surface to the saddle, in eV", "methods_and_checks": ["Plane-wave PAW DFT on slabs in the DFT code, with no zero-point terms. A learned potential proposed the structures, r²SCAN+rVV10 converged them, and any other method is a single point on those. This sort of step missed our check against measurements. Against 3 measured activation energies for an H atom to take hydrogen from silicon or diamond, with zero-point terms added and the lowest of our mechanisms for each, r²SCAN+rVV10 was off by 0.15 eV on average (131% of their mean size), and too low in each. Most of that error is diamond's, as silicon has almost no barrier. RPBE has no dispersion term, so can put a state that dispersion binds, as it does a large adsorbed molecule, far too high. The methods' agreement is therefore also counted without it. A value “on a cluster” is a hybrid's on the slab, corrected to the named method on a cluster that is cut from it, and so isn't independent of that hybrid's."], "members": [{"member": "CH₃(g) + H* → CH₄(g)", "r²SCAN+rVV10": 0.37, "CCSD(T) on a cluster": 0.57, "HSE06-D3(BJ)": 0.41, "rev-vdW-DF2": 0.25, "RPBE": 0.45, "ωB97M-V": 0.55}, {"member": "Cl(g) + H* → HCl(g)", "note": "The path rises with no saddle."}, {"member": "H(g) + H* → H₂(g)", "r²SCAN+rVV10": 0.03, "HSE06-D3(BJ)": 0.07, "rev-vdW-DF2": -0.03, "RPBE": -0.01}, {"member": "NH₂(g) + H* → NH₃(g)", "r²SCAN+rVV10": 0.1, "CCSD(T) on a cluster": 0.35, "HSE06-D3(BJ)": 0.18, "rev-vdW-DF2": 0.01, "RPBE": 0.14, "ωB97M-V on a cluster": 0.33}, {"member": "SiH₃(g) + H* → SiH₄(g)", "r²SCAN+rVV10": 0.51, "CCSD(T) on a cluster": 0.77, "HSE06-D3(BJ)": 0.6, "rev-vdW-DF2": 0.47, "RPBE": 0.55, "ωB97M-V on a cluster": 0.71}]}, {"quantity": "the largest rise on the whole way from the reactants to the products, any desorption included, in eV", "methods_and_checks": ["Plane-wave PAW DFT on slabs in the DFT code, with no zero-point terms. A learned potential proposed the structures, r²SCAN+rVV10 converged them, and any other method is a single point on those. This sort of step missed our check against measurements. Against 3 measured activation energies for an H atom to take hydrogen from silicon or diamond, with zero-point terms added and the lowest of our mechanisms for each, r²SCAN+rVV10 was off by 0.15 eV on average (131% of their mean size), and too low in each. Most of that error is diamond's, as silicon has almost no barrier. RPBE has no dispersion term, so can put a state that dispersion binds, as it does a large adsorbed molecule, far too high. The methods' agreement is therefore also counted without it. A value “on a cluster” is a hybrid's on the slab, corrected to the named method on a cluster that is cut from it, and so isn't independent of that hybrid's."], "members": [{"member": "CH₃(g) + H* → CH₄(g)", "r²SCAN+rVV10": 0.37, "CCSD(T) on a cluster": 0.57, "HSE06-D3(BJ)": 0.41, "rev-vdW-DF2": 0.25, "RPBE": 0.51, "ωB97M-V": 0.55}, {"member": "Cl(g) + H* → HCl(g)", "note": "No saddle was found. Its own record lists a doubt. The program warned of one of its states in HSE06-D3(BJ).", "r²SCAN+rVV10": 0.87, "HSE06-D3(BJ)": 0.53, "rev-vdW-DF2": 1.02, "RPBE": 0.63}, {"member": "H(g) + H* → H₂(g)", "r²SCAN+rVV10": 0.09, "CCSD(T) on a cluster": 0.25, "HSE06-D3(BJ)": 0.09, "rev-vdW-DF2": 0.09, "RPBE": 0.08, "ωB97M-V": 0.23}, {"member": "NH₂(g) + H* → NH₃(g)", "r²SCAN+rVV10": 0.24, "CCSD(T) on a cluster": 0.35, "HSE06-D3(BJ)": 0.23, "rev-vdW-DF2": 0.23, "RPBE": 0.16, "ωB97M-V on a cluster": 0.33}, {"member": "SiH₃(g) + H* → SiH₄(g)", "r²SCAN+rVV10": 0.51, "CCSD(T) on a cluster": 0.77, "HSE06-D3(BJ)": 0.6, "rev-vdW-DF2": 0.47, "RPBE": 0.66, "ωB97M-V on a cluster": 0.71}], "agreement": {"margin": 0.03, "all methods but CCSD(T) on a cluster and RPBE and ωB97M-V on a cluster": {"on_each_member's_sign": {"agree": 5, "disagree": 0}, "on_each_pair's_order": {"agree": 8, "disagree": 1, "too_close_to_tell": 1}}, "all methods": {"on_each_member's_sign": {"agree": 5, "disagree": 0}, "on_each_pair's_order": {"agree": 8, "disagree": 1, "too_close_to_tell": 1}}, "HSE06-D3(BJ) against r²SCAN+rVV10": {"on_each_member's_sign": {"agree": 5, "disagree": 0}, "on_each_pair's_order": {"agree": 9, "disagree": 1}, "mean_difference": -0.044, "mean_absolute_difference_as_percent_of_the_mean_size": 23.1, "mean_absolute_difference_in_changes_between_members_as_percent_of_their_mean_size": 49.7}, "rev-vdW-DF2 against r²SCAN+rVV10": {"on_each_member's_sign": {"agree": 5, "disagree": 0}, "on_each_pair's_order": {"agree": 9, "disagree": 0, "too_close_to_tell": 1}, "mean_difference": -0.004, "mean_absolute_difference_as_percent_of_the_mean_size": 15.4, "mean_absolute_difference_in_changes_between_members_as_percent_of_their_mean_size": 31.7}, "ωB97M-V against r²SCAN+rVV10": {"on_each_member's_sign": {"agree": 2, "disagree": 0}, "on_each_pair's_order": {"agree": 1, "disagree": 0}, "mean_difference": 0.16, "mean_absolute_difference_as_percent_of_the_mean_size": 69.6, "mean_absolute_difference_in_changes_between_members_as_percent_of_their_mean_size": 14.3}, "RPBE against r²SCAN+rVV10": {"on_each_member's_sign": {"agree": 5, "disagree": 0}, "on_each_pair's_order": {"agree": 9, "disagree": 0, "too_close_to_tell": 1}, "mean_difference": -0.008, "mean_absolute_difference_as_percent_of_the_mean_size": 29.8, "mean_absolute_difference_in_changes_between_members_as_percent_of_their_mean_size": 54.6}, "CCSD(T) on a cluster against r²SCAN+rVV10": {"on_each_member's_sign": {"agree": 4, "disagree": 0}, "on_each_pair's_order": {"agree": 6, "disagree": 0}, "mean_difference": 0.182, "mean_absolute_difference_as_percent_of_the_mean_size": 60.3, "mean_absolute_difference_in_changes_between_members_as_percent_of_their_mean_size": 35.3}, "ωB97M-V on a cluster against r²SCAN+rVV10": {"on_each_member's_sign": {"agree": 2, "disagree": 0}, "on_each_pair's_order": {"agree": 1, "disagree": 0}, "mean_difference": 0.145, "mean_absolute_difference_as_percent_of_the_mean_size": 38.7, "mean_absolute_difference_in_changes_between_members_as_percent_of_their_mean_size": 40.7}}}, {"quantity": "the saddle's energy from the gas, in eV", "methods_and_checks": ["Plane-wave PAW DFT on slabs in the DFT code, with no zero-point terms. A learned potential proposed the structures, r²SCAN+rVV10 converged them, and any other method is a single point on those. This sort of step missed our check against measurements. Against 3 measured activation energies for an H atom to take hydrogen from silicon or diamond, with zero-point terms added and the lowest of our mechanisms for each, r²SCAN+rVV10 was off by 0.15 eV on average (131% of their mean size), and too low in each. Most of that error is diamond's, as silicon has almost no barrier. RPBE has no dispersion term, so can put a state that dispersion binds, as it does a large adsorbed molecule, far too high. The methods' agreement is therefore also counted without it. A value “on a cluster” is a hybrid's on the slab, corrected to the named method on a cluster that is cut from it, and so isn't independent of that hybrid's."], "members": [{"member": "CH₃(g) + H* → CH₄(g)", "r²SCAN+rVV10": 0.23, "CCSD(T) on a cluster": 0.42, "HSE06-D3(BJ)": 0.27, "rev-vdW-DF2": 0.11, "RPBE": 0.51, "ωB97M-V": 0.4}, {"member": "Cl(g) + H* → HCl(g)", "note": "The path rises with no saddle."}, {"member": "H(g) + H* → H₂(g)", "r²SCAN+rVV10": -0.09, "CCSD(T) on a cluster": 0.25, "HSE06-D3(BJ)": 0.09, "rev-vdW-DF2": -0.18, "RPBE": 0.07, "ωB97M-V": 0.23}, {"member": "NH₂(g) + H* → NH₃(g)", "r²SCAN+rVV10": -0.1, "CCSD(T) on a cluster": 0.22, "HSE06-D3(BJ)": 0.03, "rev-vdW-DF2": -0.25, "RPBE": 0.16}, {"member": "SiH₃(g) + H* → SiH₄(g)", "r²SCAN+rVV10": 0.28, "CCSD(T) on a cluster": 0.51, "HSE06-D3(BJ)": 0.32, "rev-vdW-DF2": 0.24, "RPBE": 0.66, "ωB97M-V on a cluster": 0.45}]}, {"quantity": "the adsorption energy, in eV", "methods_and_checks": ["Plane-wave PAW DFT on slabs in the DFT code, with no zero-point terms. A learned potential proposed the structures, r²SCAN+rVV10 converged them, and any other method is a single point on those. This sort of step missed our check against measurements. Against 3 measured activation energies for an H atom to take hydrogen from silicon or diamond, with zero-point terms added and the lowest of our mechanisms for each, r²SCAN+rVV10 was off by 0.15 eV on average (131% of their mean size), and too low in each. Most of that error is diamond's, as silicon has almost no barrier. RPBE has no dispersion term, so can put a state that dispersion binds, as it does a large adsorbed molecule, far too high. The methods' agreement is therefore also counted without it. A value “on a cluster” is a hybrid's on the slab, corrected to the named method on a cluster that is cut from it, and so isn't independent of that hybrid's."], "members": [{"member": "CH₃(g) + H* → CH₄(g)", "r²SCAN+rVV10": -0.14, "CCSD(T) on a cluster": -0.15, "HSE06-D3(BJ)": -0.15, "rev-vdW-DF2": -0.15, "RPBE": 0.07, "ωB97M-V": -0.16}, {"member": "Cl(g) + H* → HCl(g)", "note": "Its own record lists a doubt. In its adsorbed state the surface is already a radical, so the gas has begun to react. The program warned of one of its states in HSE06-D3(BJ).", "r²SCAN+rVV10": -1.29, "HSE06-D3(BJ)": -0.81, "rev-vdW-DF2": -1.38, "RPBE": -1.11}, {"member": "H(g) + H* → H₂(g)", "r²SCAN+rVV10": -0.12, "CCSD(T) on a cluster": 0.06, "HSE06-D3(BJ)": 0.01, "rev-vdW-DF2": -0.15, "RPBE": 0.08, "ωB97M-V": 0.1}, {"member": "NH₂(g) + H* → NH₃(g)", "r²SCAN+rVV10": -0.2, "HSE06-D3(BJ)": -0.15, "rev-vdW-DF2": -0.26, "RPBE": 0.02, "ωB97M-V on a cluster": -0.14}, {"member": "SiH₃(g) + H* → SiH₄(g)", "r²SCAN+rVV10": -0.23, "CCSD(T) on a cluster": -0.26, "HSE06-D3(BJ)": -0.28, "rev-vdW-DF2": -0.23, "RPBE": 0.11, "ωB97M-V on a cluster": -0.25}]}, {"quantity": "the reaction energy, in eV", "methods_and_checks": ["Plane-wave PAW DFT on slabs in the DFT code, with no zero-point terms. A learned potential proposed the structures, r²SCAN+rVV10 converged them, and any other method is a single point on those. This sort of step missed our check against measurements. Against 3 measured activation energies for an H atom to take hydrogen from silicon or diamond, with zero-point terms added and the lowest of our mechanisms for each, r²SCAN+rVV10 was off by 0.15 eV on average (131% of their mean size), and too low in each. Most of that error is diamond's, as silicon has almost no barrier. RPBE has no dispersion term, so can put a state that dispersion binds, as it does a large adsorbed molecule, far too high. The methods' agreement is therefore also counted without it. A value “on a cluster” is a hybrid's on the slab, corrected to the named method on a cluster that is cut from it, and so isn't independent of that hybrid's."], "members": [{"member": "CH₃(g) + H* → CH₄(g)", "r²SCAN+rVV10": -0.49, "CCSD(T) on a cluster": -0.35, "HSE06-D3(BJ)": -0.48, "rev-vdW-DF2": -0.55, "RPBE": -0.65, "ωB97M-V": -0.39}, {"member": "Cl(g) + H* → HCl(g)", "note": "Its own record lists a doubt.", "r²SCAN+rVV10": -0.42, "CCSD(T) on a cluster": -0.1, "HSE06-D3(BJ)": -0.28, "rev-vdW-DF2": -0.37, "RPBE": -0.48, "ωB97M-V on a cluster": -0.17}, {"member": "H(g) + H* → H₂(g)", "r²SCAN+rVV10": -0.48, "CCSD(T) on a cluster": -0.24, "HSE06-D3(BJ)": -0.26, "rev-vdW-DF2": -0.52, "RPBE": -0.57, "ωB97M-V": -0.22}, {"member": "NH₂(g) + H* → NH₃(g)", "r²SCAN+rVV10": -0.63, "CCSD(T) on a cluster": -0.48, "HSE06-D3(BJ)": -0.59, "rev-vdW-DF2": -0.69, "RPBE": -0.75, "ωB97M-V on a cluster": -0.52}, {"member": "SiH₃(g) + H* → SiH₄(g)", "CCSD(T) on a cluster": 0.31, "HSE06-D3(BJ)": 0.29, "rev-vdW-DF2": 0.23, "RPBE": 0.12, "ωB97M-V on a cluster": 0.26}]}]}